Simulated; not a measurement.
{"formula": "CsK2Au3", "space_group": "P4/mmm", "property": "effective masses", "method": {"name": "r²SCAN without spin–orbit coupling or phonons, as the bare bands' conductivity masses, averaged over each edge's carriers at 300 K", "program": "The DFT code and BoltzTraP2 26.3.1"}, "notes": ["A carrier's mass is the harmonic mean over directions.", "The distance to the next band is the least at one k-point, among the states within 0.1 eV of the edge.", "The remaining notes are on the crystal's structure and ground state.", "In an intermetallic compound, boride, carbide or silicide of a transition metal, the gap in r²SCAN can be too wide as well as too narrow."], "caution": "Some of these results are doubtful; see the notes after them.", "structure": {"cell": {"a": 4.054, "c": 11.984}, "sites": [["Cs", "1a", 0, 0, 0], ["K", "2g", 0, 0, 0.3428], ["Au", "1d", 0.5, 0.5, 0.5], ["Au", "2h", 0.5, 0.5, 0.1941]], "relaxed_in": "r²SCAN", "starting_structure": "a calculated one from the Alexandria database"}, "values": {"electron_mass_mₑ": 0.27, "electron_masses_by_direction_mₑ": {"in the ab plane": 0.22, "along c": 0.53}, "electron_density_of_states_mass_mₑ": 0.54, "effective_density_of_conduction_states_at_300_K_per_cm3": 9.9e+18, "conduction_bottom_at": "X", "distance_to_the_next_conduction_band_eV": 1.04, "hole_mass_mₑ": 0.17, "hole_masses_by_direction_mₑ": {"in the ab plane": 0.18, "along c": 0.15}, "hole_density_of_states_mass_mₑ": 0.16, "effective_density_of_valence_states_at_300_K_per_cm3": 1.6e+18, "valence_top_at": "A", "distance_to_the_next_valence_band_eV": 1.27}, "ground_state": {"method": "r²SCAN", "program": "dft", "energy_above_hull_meV_per_atom": 29, "magnetic_order": "none"}, "notes_on_the_results": {"notes": ["HSE06 leaves no gap, so the real crystal may be a semimetal without these band edges."], "on_the_method": {"known_error": "These bands' gap is far from HSE06's, which our tests don't cover, and a light band's mass can then be off by a factor of two or more."}}, "run_times": {"this_property": ["r²SCAN single point with band energies, 3 runs (6 atoms, 128 k-points): from 16 s (bands at 40 k-points) to 29 s (bands at 120 k-points) on 4 vCPUs (Intel Xeon), summing to 70 s.", "r²SCAN single point with band energies, 3 runs (6 atoms, 128 k-points): from 11 s (bands at 320 k-points) to 13 s (bands at 253 k-points) on 16 vCPUs (Intel Xeon), summing to 35 s.", "BoltzTraP2, band interpolation and Boltzmann transport (6 atoms, 2 bands, 558 irreducible k-points): 10 s on 4 vCPUs (AMD EPYC).", "Together these used 15 vCPU-minutes."]}}